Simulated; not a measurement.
{"formula": "Ni5Ge", "space_group": "Cmmm", "property": "magnetic ground state among collinear orders", "method": {"name": "r²SCAN", "program": "dft", "known_error": "On metals of V to Ni other than oxides and halides in our tests, it told rightly whether a magnet has a net moment or is an antiferromagnet in 82 of 96, made strong magnets' net moments 14% too large on average, and gave moments to 13 of 22 that have no magnetic order. Its competing phases and elements may have used one too. Put on one zero, their energies agreed within 0.13 meV per atom in nine of ten, but about one magnetic run in fifty ended in another state."}, "notes": ["The moments are spins alone, and a site's is that within a sphere whose radius is about 0.4 of its atom's shortest bond.", "A label such as Ni1 counts that element's sites, in the structure's order.", "Moments that are too large can reverse the polarisation's sign, as they do in iron.", "In our tests r²SCAN made most magnetic metals' net moments too large, a few by over half. A weak moment can be several times too large, and even a large one may not be real."], "caution": "Some of these results are doubtful; see the notes after them.", "structure": {"cell": {"a": 3.554, "b": 10.431, "c": 3.522}, "sites": [["Ni", "2a", 0, 0, 0], ["Ni", "4i", 0, 0.3315, 0], ["Ni", "4j", 0, 0.1662, 0.5], ["Ge", "2c", 0.5, 0, 0.5]], "relaxed_in": "r²SCAN", "starting_structure": "a calculated one from the Alexandria database"}, "values": {"magnetic_order": "ferromagnetic", "kind_of_order_is_decided_in_this_method": true, "net_moment_μB_per_formula_unit": 2.13, "magnetisation_T": 0.38, "site_moments_μB": {"Ni1": 0.41, "Ni2": 0.45, "Ni3": 0.53}, "spin_polarisation_at_fermi_level_percent": -55, "list_of_orders": [{"order": "parallel spins", "energy_meV_per_magnetic_atom": 0}, {"order": "spins opposed in none of the Ni2–Ni2 pairs at 2.46 Å, none of the Ni3–Ni3 pairs at 2.49 Å, all at 3.47 Å and 1/3 of the Ni2–Ni2 pairs at 3.52 Å (0.4 μB on only 4/5 of the Ni)", "energy_meV_per_magnetic_atom": 15.7}, {"order": "spins opposed in half of the Ni3–Ni3 pairs at 2.49 Å and none at 3.47 Å (0.3 μB on only 3/5 of the Ni)", "energy_meV_per_magnetic_atom": 18.6}, {"order": "spins opposed in all of the Ni2–Ni2 pairs at 2.46 Å, all of the Ni3–Ni3 pairs at 2.49 Å, none at 3.47 Å and none of the Ni2–Ni2 pairs at 3.52 Å (0.2 μB on only 3/5 of the Ni)", "energy_meV_per_magnetic_atom": 21}]}, "ground_state": {"method": "r²SCAN", "program": "dft", "energy_above_hull_meV_per_atom": 35}, "notes_on_the_results": {"notes": ["By their coarse meshes of k-points, the list's energies can be several meV off.", "The polarisation is averaged over about 0.1 eV, and is negative since it favours the minority spin.", "This is the lowest state found from 27 collinear starts. The list's distances and energies, per Ni, are from rougher runs with fewer k-points, on the structure relaxed from parallel spins. With the two compared states relaxed and with the full k-points, the best other state lies 15.3 meV per Ni higher. The list leaves out further states, from +22 up."]}}